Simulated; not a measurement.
{"material": "amorphous Hf₀.₆La₀.₄O₁.₈ on 4H-SiC", "family": "amorphous insulators on GaN and silicon carbide", "design": {"channel": "4H-SiC", "host": "Hf", "guest": "La", "share": 0.4, "nitrogen": 0}, "what": "one cell of amorphous Hf₀.₆La₀.₄O₁.₈", "formula": "Hf21La14O63", "method": "Quenched from the melt with the learned potential PET-MAD, which also gave the vibrations, and relaxed with its cell in r²SCAN (our DFT code). The gap with vibrations is from one snapshot, so its difference from the gap at rest is noisy. A gap is at Γ. It passes over one filled level for every 20 anions, and up to as many empty ones that are spread over fewer than ten atoms. The optical permittivity is from r²SCAN in VASP.", "check_against_measurements": {"summary": "Barriers for holes were compared with 18 photoemission values from three groups, mostly of simple oxides on GaN. A change of insulator within one group's values was 0.63 eV off, against 1.03 eV for predicting no change, but among the metal oxides alone it was hardly better than predicting no change. Barriers for electrons failed the same check (1.6 eV off, no better than no change), and oxynitrides, the interface's own dipole and the other properties are unchecked.", "properties": {"barrier for holes": {"bar": "missed, with an error in a change of 0.63 eV, where 0.5 was allowed and predicting no change gives 1.03", "least_change_taken_as_resolved": "0.65 eV"}}, "failed": {"barrier for electrons": "an error in a change of 1.63 eV, against a bar of 0.50 and 1.60 for predicting no change"}}, "known_limit": "Against 12 measured cases on GaN and SiC, ten of this method's conduction edges were within about 0.8 eV, as often high as low. MgO's was about 3 eV too low, and that of an oxide of Al and Ti 1.5 eV too high. So a change in the barrier for electrons between insulators was no better than predicting none.", "caveats": ["By our own rule, a cell is partly crystallised if its cations' strongest Bragg peak is over half a perfect crystal's. Glassy ones have 0.15 to 0.4 of it, and some lie between.", "The hybrid's gaps of these glasses can miss those of real films by about 2 eV either way. Silica's is 9.9 eV against a measured 8.9 (Afanas'ev and Stesmans, 2000), and MgO's barriers on GaN are 2.3 eV for holes and 0.1 for electrons, against a measured 1.2 and 2.8 (Supardan and colleagues, 2019)."], "quench_ps": 13.8, "partly_crystallised": false, "density_g_cm3": 7.739, "optical_permittivity_zz": 4.068, "gap_ev": {"r2scan": 4.394, "hse06": 5.47, "dielectric_dependent_pbe0": 6.183, "dielectric_dependent_pbe0_with_vibrations": 6.016}, "cations": {"Hf": {"anions_around": 6.19, "median_bond_angstrom": 2.093}, "La": {"anions_around": 7.286, "median_bond_angstrom": 2.478}}, "largest_force_left_ev_angstrom": 0.051, "structure_from_learned_potential": {"lattice_angstrom": [[11.287, 0.0, 0.0], [0.0, 11.287, 0.0], [0.0, 0.0, 11.287]], "sites_fractional": [["O", 0.9095, 0.6051, 0.0232], ["O", 0.8384, 0.04, 0.255], ["O", 0.1722, 0.9268, 0.6651], ["O", 0.4644, 0.7658, 0.4684], ["Hf", 0.0098, 0.5834, 0.8734], ["La", 0.4728, 0.6272, 0.021], ["O", 0.6726, 0.134, 0.0814], ["Hf", 0.5282, 0.2345, 0.0597], ["Hf", 0.1251, 0.5162, 0.3589], ["O", 0.1666, 0.2946, 0.0804], ["O", 0.701, 0.0472, 0.4867], ["Hf", 0.2063, 0.4804, 0.0634], ["O", 0.8743, 0.3558, 0.9309], ["O", 0.1392, 0.648, 0.0141], ["O", 0.3073, 0.553, 0.3991], ["Hf", 0.7629, 0.7165, 0.953], ["O", 0.7653, 0.5549, 0.5714], ["O", 0.6842, 0.249, 0.6804], ["Hf", 0.1457, 0.8888, 0.2818], ["La", 0.0148, 0.1975, 0.2745], ["O", 0.9349, 0.8794, 0.552], ["O", 0.3647, 0.6868, 0.6726], ["La", 0.4594, 0.4191, 0.3101], ["O", 0.1807, 0.1552, 0.5744], ["La", 0.2074, 0.8384, 0.9178], ["Hf", 0.2742, 0.1458, 0.0749], ["La", 0.0914, 0.3438, 0.6243], ["O", 0.5591, 0.4559, 0.729], ["Hf", 0.8066, 0.4484, 0.4272], ["O", 0.9757, 0.8188, 0.3125], ["O", 0.1022, 0.4392, 0.9207], ["O", 0.0805, 0.8578, 0.1066], ["O", 0.7113, 0.8266, 0.38], ["Hf", 0.8632, 0.928, 0.3945], ["Hf", 0.3261, 0.8523, 0.6049], ["La", 0.5941, 0.654, 0.6391], ["La", 0.7829, 0.4287, 0.1099], ["O", 0.8308, 0.6322, 0.8131], ["Hf", 0.6901, 0.719, 0.2291], ["O", 0.1444, 0.5505, 0.55], ["O", 0.9787, 0.4897, 0.7221], ["La", 0.7793, 0.4205, 0.7569], ["La", 0.3074, 0.1255, 0.4022], ["Hf", 0.542, 0.3254, 0.588], ["Hf", 0.8084, 0.1706, 0.5807], ["O", 0.4116, 0.9955, 0.5353], ["O", 0.4861, 0.4914, 0.5204], ["O", 0.6707, 0.3228, 0.453], ["O", 0.597, 0.861, 0.6446], ["O", 0.2071, 0.0443, 0.9468], ["O", 0.1067, 0.2267, 0.7999], ["O", 0.7281, 0.5581, 0.3016], ["O", 0.3403, 0.4968, 0.9328], ["O", 0.2405, 0.8171, 0.4462], ["O", 0.4045, 0.8179, 0.0021], ["La", 0.6775, 0.1672, 0.3002], ["Hf", 0.0325, 0.2738, 0.9474], ["O", 0.9285, 0.106, 0.6848], ["O", 0.1982, 0.0689, 0.2154], ["La", 0.9698, 0.6706, 0.6012], ["O", 0.8487, 0.3286, 0.2849], ["O", 0.8851, 0.3318, 0.5583], ["O", 0.1061, 0.01, 0.4039], ["O", 0.3423, 0.5304, 0.1701], ["O", 0.1613, 0.6928, 0.2735], ["O", 0.9597, 0.5454, 0.4158], ["O", 0.9203, 0.1063, 0.4519], ["O", 0.3743, 0.2398, 0.9398], ["O", 0.608, 0.339, 0.1882], ["O", 0.1442, 0.3418, 0.3822], ["O", 0.5239, 0.9978, 0.309], ["O", 0.371, 0.9193, 0.7735], ["O", 0.8382, 0.7729, 0.1344], ["O", 0.9669, 0.1598, 0.0691], ["O", 0.5997, 0.7105, 0.8616], ["O", 0.6325, 0.8533, 0.0982], ["Hf", 0.5685, 0.922, 0.4754], ["Hf", 0.348, 0.7168, 0.3333], ["O", 0.7736, 0.8827, 0.8986], ["O", 0.4415, 0.2638, 0.4503], ["O", 0.0753, 0.7179, 0.7858], ["O", 0.0654, 0.5056, 0.1865], ["Hf", 0.0141, 0.6969, 0.1499], ["O", 0.5051, 0.7142, 0.2341], ["Hf", 0.3201, 0.543, 0.5854], ["Hf", 0.4753, 0.9121, 0.1511], ["La", 0.8379, 0.9968, 0.0566], ["Hf", 0.4296, 0.3767, 0.8339], ["O", 0.4485, 0.2362, 0.7124], ["O", 0.4427, 0.0571, 0.0572], ["O", 0.3196, 0.8632, 0.2302], ["O", 0.573, 0.3686, 0.9502], ["Hf", 0.0492, 0.0227, 0.5786], ["O", 0.3949, 0.2433, 0.1897], ["O", 0.6727, 0.607, 0.0749], ["La", 0.2845, 0.1164, 0.7601], ["La", 0.5612, 0.9113, 0.8467], ["O", 0.2982, 0.4118, 0.6944]]}, "structure_after_r2scan": {"lattice_angstrom": [[11.254, -0.036, 0.312], [-0.036, 11.188, 0.003], [0.312, 0.003, 11.427]], "sites_fractional": [["O", 0.9035, 0.6074, 0.0249], ["O", 0.8202, 0.0422, 0.2614], ["O", 0.1758, 0.929, 0.6798], ["O", 0.4677, 0.7752, 0.4805], ["Hf", 0.0014, 0.5729, 0.8698], ["La", 0.4638, 0.6295, 0.0338], ["O", 0.6713, 0.1437, 0.079], ["Hf", 0.5266, 0.2375, 0.0542], ["Hf", 0.1364, 0.5241, 0.3515], ["O", 0.1592, 0.2942, 0.0769], ["O", 0.7118, 0.052, 0.4848], ["Hf", 0.1984, 0.4809, 0.055], ["O", 0.8749, 0.3582, 0.9337], ["O", 0.1312, 0.6466, 0.0104], ["O", 0.3135, 0.5597, 0.3932], ["Hf", 0.7574, 0.7203, 0.9577], ["O", 0.7695, 0.5513, 0.5685], ["O", 0.7002, 0.2553, 0.6671], ["Hf", 0.138, 0.8974, 0.2617], ["La", 0.0149, 0.2235, 0.2683], ["O", 0.933, 0.875, 0.5503], ["O", 0.3846, 0.6767, 0.6897], ["La", 0.4222, 0.401, 0.3084], ["O", 0.1878, 0.1498, 0.5645], ["La", 0.2018, 0.8343, 0.9147], ["Hf", 0.2699, 0.1463, 0.0693], ["La", 0.0931, 0.3329, 0.626], ["O", 0.5605, 0.4589, 0.7217], ["Hf", 0.8167, 0.4607, 0.4183], ["O", 0.9708, 0.8285, 0.3028], ["O", 0.1035, 0.435, 0.9133], ["O", 0.0753, 0.8565, 0.0957], ["O", 0.7033, 0.8258, 0.3857], ["Hf", 0.8574, 0.931, 0.3979], ["Hf", 0.3357, 0.843, 0.6269], ["La", 0.5973, 0.6573, 0.6399], ["La", 0.7719, 0.433, 0.1087], ["O", 0.8237, 0.6266, 0.8211], ["Hf", 0.6808, 0.7237, 0.234], ["O", 0.1411, 0.5241, 0.5406], ["O", 0.9683, 0.4775, 0.7218], ["La", 0.762, 0.4164, 0.7754], ["La", 0.3156, 0.1032, 0.3941], ["Hf", 0.5485, 0.3262, 0.5777], ["Hf", 0.8239, 0.186, 0.5532], ["O", 0.4067, 0.9937, 0.5477], ["O", 0.4771, 0.4845, 0.5177], ["O", 0.6913, 0.3213, 0.4536], ["O", 0.597, 0.8708, 0.6492], ["O", 0.2086, 0.0423, 0.9479], ["O", 0.1087, 0.2147, 0.8021], ["O", 0.7382, 0.5685, 0.2966], ["O", 0.3414, 0.5043, 0.9302], ["O", 0.2428, 0.7384, 0.5197], ["O", 0.3823, 0.8173, 0.0345], ["La", 0.6618, 0.1758, 0.3], ["Hf", 0.0303, 0.2706, 0.9459], ["O", 0.9402, 0.1306, 0.6598], ["O", 0.176, 0.0743, 0.2126], ["La", 0.9788, 0.6643, 0.5978], ["O", 0.844, 0.3391, 0.2682], ["O", 0.9209, 0.3302, 0.5015], ["O", 0.1477, 0.9604, 0.4245], ["O", 0.3267, 0.5116, 0.165], ["O", 0.1728, 0.71, 0.278], ["O", 0.9668, 0.5644, 0.4053], ["O", 0.9497, 0.0893, 0.435], ["O", 0.3726, 0.2446, 0.9399], ["O", 0.5873, 0.3484, 0.1824], ["O", 0.1725, 0.3499, 0.3503], ["O", 0.525, 0.0029, 0.3168], ["O", 0.3732, 0.9112, 0.79], ["O", 0.8312, 0.7773, 0.136], ["O", 0.9627, 0.1614, 0.0712], ["O", 0.5972, 0.7176, 0.8722], ["O", 0.6265, 0.8572, 0.1009], ["Hf", 0.5709, 0.9311, 0.4828], ["Hf", 0.3429, 0.7335, 0.3591], ["O", 0.7752, 0.8876, 0.9032], ["O", 0.4676, 0.2425, 0.4431], ["O", 0.0762, 0.7034, 0.7802], ["O", 0.062, 0.5159, 0.1875], ["Hf", 0.004, 0.6954, 0.1481], ["O", 0.4933, 0.7204, 0.2445], ["Hf", 0.3148, 0.5542, 0.5837], ["Hf", 0.4694, 0.9164, 0.1564], ["La", 0.8333, 0.9994, 0.0668], ["Hf", 0.4265, 0.3822, 0.8267], ["O", 0.4535, 0.2394, 0.7078], ["O", 0.4457, 0.0542, 0.0487], ["O", 0.322, 0.8944, 0.2747], ["O", 0.5775, 0.368, 0.937], ["Hf", 0.0583, 0.0116, 0.5751], ["O", 0.3879, 0.2239, 0.1894], ["O", 0.662, 0.6128, 0.0815], ["La", 0.2875, 0.1123, 0.7535], ["La", 0.567, 0.9177, 0.8534], ["O", 0.2966, 0.4199, 0.6963]]}, "run_times": ["r²SCAN and HSE06 on the channel's crystal in our DFT code (8 atoms): 8 s on 16 vCPUs (Intel Xeon).", "melt, quench and vibrations of the glass with PET-MAD, 6 runs (98 atoms): 1,473 to 1,861 s each on 4 vCPUs (AMD EPYC).", "r²SCAN relaxation of the glass in our DFT code, 6 runs (98 atoms): 194 to 507 s each on 16 vCPUs (AMD EPYC, Intel Xeon).", "levels of the glass in our DFT code, once with HSE06 and twice with dielectric-dependent PBE0, 6 runs (98 atoms): 481 to 1,260 s each on 16 vCPUs (AMD EPYC, Intel Xeon).", "melt and quench of the insulator on the channel with PET-MAD, 10 runs (264 atoms): 728 to 1,392 s each on 16 vCPUs (AMD EPYC, Intel Xeon).", "r²SCAN relaxation of the stack in our DFT code, 10 runs (360 atoms): 222 to 858 s each on 16 vCPUs (AMD EPYC, Intel Xeon)."]}